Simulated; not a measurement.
{"formula": "CuRhSe2", "space_group": "R-3m", "property": "spin–orbit splittings at the band edges", "method": {"name": "r²SCAN with spin–orbit coupling", "program": "dft", "known_error": "In our tests on 11 semiconductors with no atom heavier than tellurium, r²SCAN's split-off energies were typically 5% under the measured ones (in Carrier and Wei, arXiv:cond-mat/0403409), while its gaps are usually too narrow, and its spin splittings have had only one test against measurement (Sakano et al., arXiv:1205.3005)."}, "notes": ["The bands, and so the gap, were made self-consistent with spin–orbit coupling, with no atom moved.", "The crystal has an inversion, which with time reversal keeps every level twofold, so no band's spins are split.", "Coordinates of k are in the reciprocal axes of the conventional cell.", "The remaining notes are on the crystal's structure and ground state.", "r²SCAN puts Cu's and Ag's filled d levels too high, so such a compound's gap is typically 0.6 to 1.1 eV too narrow, and can close."], "values": {"r²SCAN_gap_without_the_coupling_eV": 0.4, "r²SCAN_gap_with_the_coupling_eV": 0.29, "valence_top_at": "zone-boundary point k = (0, 0, 1.5)", "conduction_bottom_at": "near k = (0, 0.3, 0.89)", "valence_spin_splitting_meV": 0, "valence_spin_splitting_coefficient_α_eV_Å": 0, "conduction_spin_splitting_meV": 0, "conduction_spin_splitting_coefficient_α_eV_Å": 0}, "structure": {"cell": {"a": 3.723, "c": 21.084}, "sites": [["Cu", "3a", 0, 0, 0], ["Rh", "3b", 0, 0, 0.5], ["Se", "6c", 0, 0, 0.107]], "relaxed_in": "r²SCAN", "starting_structure": "a calculated one from the Alexandria database"}, "ground_state": {"method": "r²SCAN", "program": "dft", "energy_above_hull_meV_per_atom": 119, "magnetic_order": "none"}, "notes_on_the_results": {"notes": ["Without the coupling, neither edge is a threefold level that lies clear of the other bands, so no split-off energy is given."]}, "run_times": {"this_property": ["r²SCAN+SOC single point with band energies (4 atoms, 196 k-points, with a search for the band edges over many further k-points): 6 s on 16 vCPUs (AMD EPYC)."]}}